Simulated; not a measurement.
{"formula": "LaIrGe2", "space_group": "Cmcm", "property": "plasma frequency and Fermi velocity", "method": {"name": "r²SCAN", "program": "The DFT code and BoltzTraP2 26.3.1", "known_error": "In our tests on 28 metals, its plasma frequencies missed the measured ones by 13% in the median and were mostly too high, most of all in the magnets Fe and FeSn, at 1.7 and 2.6 times the measured."}, "notes": ["BoltzTraP2 interpolated the bands from 528 irreducible k-points. The sums over the Fermi surface are at 300 K, without spin–orbit coupling. The plasma frequency is Drude's, unscreened. All electrons are taken to have one mean free path λ, which isn't calculated. Correlations that make electrons heavier are left out."], "caution": "The crystal's structure or ground state is in some doubt; see the notes after the results.", "structure": {"cell": {"a": 4.401, "b": 17.304, "c": 4.382}, "sites": [["La", "4c", 0, 0.1093, 0.25], ["Ir", "4c", 0, 0.3202, 0.25], ["Ge", "4c", 0, 0.4594, 0.25], ["Ge", "4c", 0, 0.7499, 0.25]], "relaxed_in": "r²SCAN", "starting_structure": "a calculated one from the Open Quantum Materials Database"}, "values": {"plasma_frequency_eV": 4.55, "rms_fermi_velocity_1e5_m_per_s": 6.14, "resistivity_times_mean_free_path_1e-16_ohm_m2": 15.3, "lowest_plasma_frequency_eV": 2.35, "highest_plasma_frequency_eV": 5.6, "resistivity_times_mean_free_path_along_best_axis_1e-16_ohm_m2": 10.2, "resistivity_times_mean_free_path_along_worst_axis_1e-16_ohm_m2": 50.9}, "ground_state": {"method": "r²SCAN", "program": "dft", "energy_above_hull_meV_per_atom": 0, "magnetic_order": "none"}, "notes_on_the_results": {"notes": ["The plasma frequency is 5.60 eV along c, 5.03 along a and 2.35 along b, with a root mean square of 4.55.", "The resistivity times λ is 10.2 × 10⁻¹⁶ Ω m² along c, 12.7 along a and 50.9 along b, with a harmonic mean of 15.3.", "The remaining notes are on the crystal's structure and ground state.", "Learned potentials relaxed some other structures of this formula and put them higher, and DFT didn't calculate them, so one may still be lower."]}, "run_times": {"this_property": ["r²SCAN single point with band energies (8 atoms, 270 k-points, bands at 88 k-points): 12 s on 4 vCPUs (AMD EPYC).", "r²SCAN single point with band energies, 4 runs (8 atoms, 270 k-points): from 9 s (bands at 216 k-points) to 17 s (bands at 320 k-points) on 16 vCPUs, summing to 55 s.", "BoltzTraP2, band interpolation and Boltzmann transport, 3 runs (8 atoms): from 4 s (5 bands, 88 irreducible k-points) to 5 s (5 bands, 528 irreducible k-points) on 4 vCPUs (AMD EPYC), summing to 13 s.", "Together these used 16 vCPU-minutes."]}}